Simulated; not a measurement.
{"formula": "Rb3Na2PuF9", "space_group": "P-3m1", "property": "magnetic ordering temperature, exchange couplings and magnons", "method": {"name": "r²SCAN+U (U = 1 eV on Pu) fit to collinear orders' energies, with a classical Monte Carlo", "program": "The DFT code and UppASD 6.0.2", "known_error": "Our tests had too few crystals with such spins to give its error."}, "notes": ["These values belong to the calculated collinear order, which may well not be the real one, and another order would have others.", "The couplings are from the energies of collinear orders, with the relaxed crystal held. 6 runs were made, in cells of up to 30 atoms. The k-meshes have 18 to 36 points.", "The remaining notes are on the crystal's structure and ground state.", "r²SCAN+U can choose the wrong magnetic order, or give one to a crystal that really has none."], "caution": "The crystal's structure or ground state is in some doubt; see the notes after the results.", "structure": {"cell": {"a": 6.184, "c": 8.112}, "sites": [["Rb", "1a", 0, 0, 0], ["Rb", "2d", "1/3", "2/3", 0.248], ["Na", "2d", "1/3", "2/3", 0.8417], ["Pu", "1b", 0, 0, 0.5], ["F", "3e", 0.5, 0, 0], ["F", "6i", 0.1588, 0.8412, 0.6638]], "relaxed_in": "r²SCAN+U (U = 1 eV on Pu)", "starting_structure": "a calculated one from the Alexandria database"}, "values": {"curie_temperature_K": null}, "ground_state": {"method": "r²SCAN+U", "program": "dft", "energy_above_hull_meV_per_atom": 56, "magnetic_order": "ferromagnetic", "kind_of_order_is_decided_in_this_method": false}, "notes_on_the_results": {"notes": ["Because of the f moments of Pu, none of the figures below is given as a value.", "They are fitted to E = −Σ J e·e over pairs of unit vectors, so a positive J favours parallel spins. There are 2 couplings, out to 8.1 Å, which take in those of longer bonds. Of the couplings, 1 is too small to tell from none, and taken as none. The fit misses the energies by 0.00 meV per spin, where those energies span 0.01 meV per spin. The spins are Pu 4.0 μB, by the orders' net moments. Spin–orbit coupling is left out, and the functional describes the f moments of Pu badly, so what follows may be far from the truth.", "No coupling reaches 0.01 meV, so its spins are as good as free, and there are no values.", "The remaining notes are on the crystal's structure and ground state.", "The ground state's moments on plutonium are the spins alone, without the orbital moments that spin–orbit coupling brings. The real moments on plutonium, and their order, may be quite different, or they may vanish.", "The magnetic order is undecided, since the lowest states are too close to rank with confidence."]}, "run_times": {"this_property": ["r²SCAN+U single point, 6 runs (30 atoms, spin-polarised): from 14 s (36 k-points) to 68 s (24 k-points) on 16 vCPUs, summing to 3.6 min."]}}